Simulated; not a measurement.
{"formula": "YTiTaIr2", "space_group": "I-4m2", "property": "relaxed structure and formation energy", "method": {"name": "r²SCAN", "program": "dft", "known_error": "On alloys and other crystals with few anions or none in our tests, it missed measured formation enthalpies by 0.05 eV per atom and volumes by 1.5% on average. Its competing phases and elements may have used any of our builds. Put on one zero, their energies agreed within 0.13 meV per atom in nine of ten, but about one magnetic run in fifty ended in another state."}, "notes": ["A learned potential took the relaxation's first steps, and DFT finished it. No distortion of lower symmetry was looked for, except any that an order of spins or orbitals brings, so the crystal may be unstable against one.", "In our tests the cohesive energies of 22 transition metals missed by 0.4 eV per atom on average, and a compound carries its elements' errors in proportion.", "The states at the Fermi level are averaged over about 0.1 eV.", "Our list of phases has no other structure of this formula, so none was compared."], "values": {"formation_energy_eV_per_atom": -0.826, "energy_above_hull_meV_per_atom": 12, "cohesive_energy_eV_per_atom": 7.03, "band_gap_eV": 0.0, "states_at_fermi_level_per_eV_per_atom": 0.66, "unenhanced_sommerfeld_coefficient_mJ_per_K2_per_mol_of_atoms": 1.57, "density_g_per_cm3": 11.77, "volume_Å3_per_atom": 19.81, "magnetic_order": "none", "formation_energy_with_spin_orbit_eV_per_atom": -0.834, "band_gap_with_spin_orbit_eV": 0.0, "states_at_fermi_level_with_spin_orbit_per_eV_per_atom": 0.69, "dimensions_of_bonding": 3, "is_polar": false, "nearest_neighbours_Å": {"Ta–Ir": 2.55, "Ti–Ir": 2.55, "Y–Ir": 3.32}, "neighbours": {"Y": "8 Ir at 3.32 Å, 4 Ti at 3.41 Å and 4 Ta at 3.41 Å", "Ti": "4 Ir at 2.55 Å, 4 Ta at 3.07 Å and 4 Y at 3.41 Å [distorted cuboctahedron]", "Ta": "4 Ir at 2.55 Å, 4 Ti at 3.07 Å and 4 Y at 3.41 Å [distorted cuboctahedron]", "Ir": "2 Ti at 2.55 Å, 2 Ta at 2.55 Å, 1 Ir at 2.57 Å and 4 Y at 3.32 Å"}, "lowest_mixture_of_other_formulas": [{"formula": "Y2TiIr3", "space_group": "P6_3/mmc", "share_of_atoms": 0.4, "formation_energy_eV_per_atom": -0.98, "structure_is_by_analogy": true}, {"formula": "YTi2Ir2", "space_group": "I4/mmm", "share_of_atoms": 0.333, "formation_energy_eV_per_atom": -0.903, "structure_is_from": "OQMD"}, {"formula": "Ta3Ir", "space_group": "Pm-3n", "share_of_atoms": 0.267, "formation_energy_eV_per_atom": -0.542, "structure_is_by_analogy": true}], "energy_above_that_mixture_meV_per_atom": 12}, "structure": {"cell": {"a": 4.337, "c": 10.532}, "sites": [["Y", "2a", 0, 0, 0], ["Ti", "2c", 0, 0.5, 0.25], ["Ta", "2d", 0, 0.5, 0.75], ["Ir", "4e", 0, 0, 0.3781]], "relaxed_in": "r²SCAN", "before_relaxation": {"source": "a calculated one from the Alexandria database", "space_group": "I-4m2", "cell": {"a": 4.346, "c": 10.623}, "sites": [["Y", "2a", 0, 0, 0], ["Ti", "2c", 0, 0.5, 0.25], ["Ta", "2d", 0, 0.5, 0.75], ["Ir", "4e", 0, 0, 0.3783]]}}, "notes_on_the_results": {"notes": ["The values with spin–orbit coupling rest on a further run, with no atom moved. All the others leave it out. The coupling's change in the states at the Fermi level is only rough, above all near a band's edge, since its tetrahedra aren't corrected for the bands' curvature.", "The hull is built from a list of measured and predicted phases of these elements, in the same method. Most of those were relaxed by a learned potential and then loosely by DFT, which in a few left the potential's cell as it was. Where a further search of such a phase's structure and magnetic order ended lower and lowers the hull, that result counts.", "The formation energy is relative to hcp Y (ferromagnetic in r²SCAN, unlike the real metal; the moments lower that metal by about 40 meV per Y atom), ω-Ti (lower in r²SCAN than its usual form), bcc Ta and fcc Ir.", "No lower state came from starting with parallel or opposed spins."]}, "run_times": {"relaxation_and_ground_state": ["The learned potential PET-MAD, first guess at the structure, which DFT may not use (5 atoms): 14 s on 4 vCPUs (AMD EPYC).", "r²SCAN single point, 11 runs: from 6 s (5 atoms, 400 k-points, light settings) to 40 s (10 atoms, 216 k-points, spin-polarised, light settings) on 4 vCPUs (AMD EPYC), summing to 3.0 min.", "r²SCAN single point (10 atoms, 256 k-points, spin-polarised, light settings): 19 s on 16 vCPUs (AMD EPYC).", "r²SCAN relaxation (5 atoms, 400 k-points, 6 steps): 23 s on 4 vCPUs (AMD EPYC).", "r²SCAN single point with band energies (5 atoms, 512 k-points, bands at 199 k-points): 29 s on 4 vCPUs (AMD EPYC).", "r²SCAN single point with density of states (5 atoms, 243 k-points, 1,944-point k-mesh for the density of states): 19 s on 4 vCPUs (AMD EPYC).", "r²SCAN+SOC single point with density of states (5 atoms, 243 k-points, 1,944-point k-mesh for the density of states): 18 s on 16 vCPUs (AMD EPYC).", "Together these used 27 vCPU-minutes."]}}